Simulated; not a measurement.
{"formula": "Ir5InAl4", "space_group": "P4/mmm", "property": "relaxed structure and formation energy", "method": {"name": "r²SCAN", "program": "our DFT code", "known_error": "On alloys and other crystals with few anions or none in our tests, it missed measured formation enthalpies by 0.05 eV per atom and volumes by 1.5% on average. Its competing phases and elements may have used any of our builds. Put on one zero, their energies agreed within 0.13 meV per atom in nine of ten, but about one magnetic run in fifty ended in another state."}, "notes": ["A learned potential took the relaxation's first steps, and DFT finished it. No distortion of lower symmetry was looked for, except any that an order of spins or orbitals brings, so the crystal may be unstable against one.", "The values with spin–orbit coupling rest on a further run, with no atom moved. All the others leave it out. In our tests on six compounds, our DFT code and VASP differed by 0.01 eV per atom on average in the coupling's effect on the formation energy.", "The hull is built from a list of measured and predicted phases of these elements, in the same method. Most of those were relaxed by a learned potential and then loosely by DFT, which in a few left the potential's cell as it was.", "In our tests the cohesive energies of 22 transition metals missed by 0.4 eV per atom on average, and a compound carries its elements' errors in proportion.", "The states at the Fermi level are averaged over about 0.1 eV.", "A label such as Ir1 counts that element's sites, in the structure's order.", "The formation energy is relative to fcc Ir, tetragonal In and fcc Al.", "Our list of phases has no other structure of this formula, so none was compared."], "structure": {"cell": {"a": 2.981, "c": 15.875}, "sites": [["Ir", "1a", 0, 0, 0], ["Ir", "2g", 0, 0, 0.1882], ["Ir", "2g", 0, 0, 0.3774], ["In", "1d", 0.5, 0.5, 0.5], ["Al", "2h", 0.5, 0.5, 0.0956], ["Al", "2h", 0.5, 0.5, 0.2878]], "relaxed_in": "r²SCAN", "before_relaxation": {"source": "a calculated one from the Alexandria database", "space_group": "P4/mmm", "cell": {"a": 2.995, "c": 16.115}, "sites": [["Ir", "1a", 0, 0, 0], ["Ir", "2g", 0, 0, 0.1883], ["Ir", "2g", 0, 0, 0.3774], ["In", "1d", 0.5, 0.5, 0.5], ["Al", "2h", 0.5, 0.5, 0.0956], ["Al", "2h", 0.5, 0.5, 0.288]]}}, "values": {"formation_energy_eV_per_atom": -0.869, "energy_above_hull_meV_per_atom": 3, "cohesive_energy_eV_per_atom": 6.11, "band_gap_eV": 0.0, "states_at_fermi_level_per_eV_per_atom": 0.24, "unenhanced_sommerfeld_coefficient_mJ_per_K2_per_mol_of_atoms": 0.58, "density_g_per_cm3": 13.93, "volume_Å3_per_atom": 14.11, "magnetic_order": "none", "formation_energy_with_spin_orbit_eV_per_atom": -0.84, "band_gap_with_spin_orbit_eV": 0.0, "states_at_fermi_level_with_spin_orbit_per_eV_per_atom": 0.25, "dimensions_of_bonding": 3, "is_polar": false, "nearest_neighbours_Å": {"Ir–Al": 2.54, "Ir–In": 2.87}, "neighbours": {"Ir1": "8 Al at 2.60 Å and 6 Ir (4 at 2.98 and 2 at 2.99 Å)", "Ir2": "8 Al (4 at 2.57 and 4 at 2.64 Å) and 6 Ir (4 at 2.98, 1 at 2.99 and 1 at 3.00 Å)", "Ir3": "4 Al at 2.54 Å, 4 In at 2.87 Å and 5 Ir (4 at 2.98 and 1 at 3.00 Å)", "In": "8 Ir at 2.87 Å and 4 In at 2.98 Å", "Al1": "8 Ir (4 at 2.57 and 4 at 2.60 Å) and 6 Al (4 at 2.98, 1 at 3.04 and 1 at 3.05 Å)", "Al2": "8 Ir (4 at 2.54 and 4 at 2.64 Å) and 5 Al (4 at 2.98 and 1 at 3.05 Å)"}, "shortest_distances_of_other_pairs_Å": {"In–Al": 3.37}, "lowest_mixture_of_other_formulas": [{"formula": "IrAl", "space_group": "Pm-3m", "share_of_atoms": 0.8, "formation_energy_eV_per_atom": -1.037, "structure_is_from": "the Materials Project"}, {"formula": "IrIn2", "space_group": "Fm-3m", "share_of_atoms": 0.15, "formation_energy_eV_per_atom": -0.282, "structure_is_from": "Alexandria"}, {"formula": "Ir", "share_of_atoms": 0.05}], "energy_above_that_mixture_meV_per_atom": 3}, "notes_on_the_results": {"notes": ["The relaxed crystal is itself among the listed phases, one from Alexandria.", "No lower state came from starting with parallel spins."]}, "run_times": {"relaxation_and_ground_state": ["The learned potential PET-MAD, first guess at the structure, which DFT may not use (10 atoms): 15 s on 4 vCPUs (AMD EPYC).", "Our DFT code, r²SCAN single point, 5 runs (10 atoms): from 9 s (64 k-points, spin-polarised) to 18 s (676 k-points) on 4 vCPUs (AMD EPYC), summing to 67 s.", "Our DFT code, r²SCAN relaxation (10 atoms, 288 k-points, 5 steps): 13 s on 4 vCPUs (AMD EPYC).", "Our DFT code, r²SCAN single point with band energies (10 atoms, 507 k-points, bands at 169 k-points): 6 s on 16 vCPUs (AMD EPYC).", "Our DFT code, r²SCAN single point with density of states (10 atoms, 162 k-points, 1,296-point k-mesh for the density of states): 20 s on 4 vCPUs (AMD EPYC).", "Our DFT code, r²SCAN+SOC single point with density of states (10 atoms, 162 k-points, 1,296-point k-mesh for the density of states): 19 s on 16 vCPUs (AMD EPYC).", "Together these used 14 vCPU-minutes."]}}